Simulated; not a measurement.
{"material": "amorphous Ge₃₅S₅₀Te₁₅", "nominal_atomic_percent": {"Ge": 35.0, "S": 50.0, "Te": 15.0}, "how_its_cells_were_made": "A learned potential (a NEP) cooled 6 melts of about 100 atoms (starting temperature 1200 K) at 0.7 K/ps, under 0.3 GPa, and another, PET-MAD, annealed them. VASP, in r²SCAN+rVV10 without spin, then relaxed each glass's atoms and volume at 0 K. The melts were cooled under a load, which was chosen to bring six trial glasses near their measured densities. So fast a quench leaves more disorder than a real glass has, and the composition may really crystallise or unmix.", "cell": "Number 6 of 6. One cell's values scatter about the glass's.", "atoms_in_the_cell": {"Ge": 35, "S": 50, "Te": 15}, "structure": {"method": "A learned potential's quench, last relaxed in r²SCAN+rVV10 by our DFT code.", "cubic_cell_side_angstrom": 14.253, "positions_angstrom": {"Ge": [[10.44, 4.38, 6.04], [10.39, 13.77, 12.67], [2.38, 14.21, 9.3], [1.75, 5.4, 10.91], [10.8, 5.11, 12.33], [9.03, 6.14, 9.39], [1.15, 11.72, 11.29], [10.66, 8.75, 5.35], [11.89, 12.14, 5.18], [13.91, 9.24, 4.46], [5.22, 9.33, 13.11], [5.09, 2.49, 1.61], [7.08, 7.27, 6.0], [3.71, 13.81, 2.21], [13.98, 4.21, 13.35], [7.37, 8.99, 7.99], [10.14, 11.02, 10.53], [2.23, 8.45, 11.44], [8.07, 7.71, 2.47], [13.14, 7.43, 13.06], [11.39, 2.34, 0.0], [11.44, 1.65, 3.66], [4.51, 12.0, 10.89], [4.95, 6.59, 2.65], [7.48, 11.97, 12.75], [2.79, 2.82, 8.72], [5.88, 5.95, 0.42], [2.43, 2.53, 3.84], [2.77, 7.85, 5.16], [11.14, 10.14, 2.07], [4.05, 4.76, 6.04], [0.58, 13.87, 3.65], [10.04, 0.69, 6.6], [2.55, 11.14, 4.07], [13.28, 11.08, 12.46]], "S": [[11.65, 13.34, 7.01], [4.75, 0.35, 0.49], [8.54, 13.53, 13.91], [4.7, 3.63, 7.9], [3.89, 12.61, 8.82], [8.97, 7.31, 4.52], [8.8, 10.26, 12.13], [3.79, 6.83, 6.85], [0.62, 7.63, 5.65], [1.89, 4.21, 12.75], [0.94, 10.11, 2.88], [3.27, 1.61, 10.54], [0.43, 13.32, 9.91], [2.94, 12.54, 12.38], [12.15, 8.28, 3.44], [9.39, 0.78, 4.52], [10.15, 13.22, 10.52], [13.61, 2.47, 0.37], [6.54, 7.55, 13.2], [1.71, 10.0, 9.95], [1.52, 13.74, 1.66], [9.36, 8.91, 1.17], [6.35, 13.18, 11.23], [9.03, 4.64, 11.09], [1.15, 4.36, 9.05], [13.7, 6.04, 0.39], [0.25, 7.19, 11.16], [13.18, 10.54, 6.12], [12.25, 10.22, 10.68], [13.66, 9.38, 13.94], [10.42, 4.35, 0.11], [2.82, 7.02, 3.1], [6.05, 8.54, 2.96], [1.88, 1.19, 7.5], [7.84, 5.68, 1.56], [4.18, 11.64, 2.65], [0.33, 1.74, 4.19], [3.46, 6.79, 10.58], [12.73, 4.3, 11.49], [10.89, 1.62, 12.21], [1.67, 12.78, 5.27], [2.04, 4.08, 5.45], [5.11, 9.82, 10.9], [6.09, 11.07, 14.23], [11.01, 7.35, 12.43], [10.56, 1.01, 1.49], [2.81, 3.3, 1.82], [7.51, 7.66, 9.86], [12.79, 13.01, 3.32], [3.56, 9.87, 5.58]], "Te": [[4.36, 0.88, 4.39], [7.99, 0.75, 8.11], [6.44, 11.9, 5.38], [12.03, 6.37, 6.54], [10.61, 4.31, 3.53], [12.3, 12.79, 14.09], [5.88, 4.61, 4.16], [2.77, 8.96, 13.92], [5.42, 3.83, 13.42], [9.77, 10.27, 8.02], [7.29, 12.14, 7.85], [11.65, 2.58, 7.38], [9.7, 11.28, 4.1], [11.46, 7.1, 9.12], [8.1, 4.95, 7.25]]}}, "density": {"method": "The volume that VASP's r²SCAN+rVV10 gave after the learned potential's quench.", "known_error": "It was about 4% under the measured density in 32 chalcogenide glasses and films.", "g_per_cm3": 3.48}, "thermal_conductivity": {"method": "Calculated by the harmonic theory of Allen and Feldman, in r²SCAN+rVV10 without spin, by our plane-wave PAW DFT code. That relaxed the cell's atoms again at its volume, to 0.003 eV/Å, and found its force constants by perturbation theory, at 300 eV and Γ. They were interpolated to 4×4×4 wavevectors, with the long-ranged forces of the Born charges. A mode's diffusivity sums its couplings to the others by the heat flux, and we gave that sum's delta function a Gaussian's standard deviation of 0.52 meV, which is four spacings of the lower half of the modes. The modes have Bose–Einstein statistics, and the structure is frozen at every temperature. Anharmonicity, the long free paths of sound waves, any electrons' heat and a film's interfaces are left out.", "known_error": "It usually reads low, and it failed its check on changes. For about 35 chalcogenide glasses and films at room temperature, it gave a median of about 0.75 of the measured value, and 0.6 to 1.15 for eight in ten. Most bulk selenides read about 0.7, as did Ge₂Sb₂Te₅, the best-measured film, while one laboratory's films and two Te-rich glasses mostly read high. It followed the changes among bulk Ge–Ga–Se glasses, but among like tellurides it did worse than assuming none. Other temperatures are unchecked, and many such glasses soften or crystallise below 600 K.", "at_300_k_w_per_m_k": 0.193, "along_x_y_and_z_at_300_k_w_per_m_k": [0.183, 0.278, 0.118], "by_temperature_w_per_m_k": {"100 K": 0.159, "150 K": 0.176, "200 K": 0.185, "250 K": 0.19, "300 K": 0.193, "400 K": 0.197, "500 K": 0.198, "600 K": 0.199}}, "dielectric_response": {"method": "Perturbation theory in r²SCAN+rVV10 by our DFT code, on one shifted k-point, with the ions' part from the harmonic modes at Γ. One soft mode can dominate that part in a cell.", "known_error": "These weren't checked against measurements, and defect levels in a quenched cell's gap can inflate them. In 99 chalcogenide cells the electronic constant was a median 6% above that of a method in VASP, and the static one 9%. In this cell, the program warned that the k-points may be too few for this response.", "electronic_dielectric_constant": 6.74, "static_dielectric_constant": 10.8, "mean_born_charges_e": {"Ge": 2.4, "S": -1.52, "Te": -0.54}}, "run_times": ["r²SCAN+rVV10 relaxation, perturbation theory with a field and Allen–Feldman sums in our DFT code (100 atoms): 609 s on 16 vCPUs (AMD EPYC)."]}